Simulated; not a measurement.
{"formula": "Zn3Ta2O8", "space_group": "C2/c", "property": "electric field gradients and quadrupole couplings", "method": {"name": "r²SCAN", "program": "dft", "known_error": "In our tests on 74 crystals, 83 quadrupole couplings of various elements lay typically 10% from the measured ones, and within 25% four times in five, though small ones can be far off."}, "notes": ["The gradients are for atoms at rest. Vzz is the tensor's principal value of largest size. A coupling is the size of eQVzz/h, for the isotope's tabulated quadrupole moment Q (Stone, IAEA, INDC(NDS)-0833, 2021). A site's number counts its element's sites in the structure's order.", "Spin–orbit coupling is left out, which can move the gradients at and beside Ta. In our tests it moved some heavy elements' by next to nothing, and Bi's in Bi₂Se₃ by over half.", "The remaining notes are on the crystal's structure and ground state.", "In a wide-gap oxide of Ti, V, Nb, Ta, Mo or W, the gap in r²SCAN is typically 0 to 15% below the measured edge of absorption, by our tests."], "structure": {"cell": {"a": 8.865, "b": 8.411, "c": 9.504, "beta": 116.09}, "sites": [["Zn", "4e", 0, 0.2378, 0.25], ["Zn", "8f", 0.1579, 0.4778, 0.9954], ["Ta", "8f", 0.0813, 0.1424, 0.6272], ["O", "8f", 0.0401, 0.1014, 0.1045], ["O", "8f", 0.0547, 0.3639, 0.5905], ["O", "8f", 0.15, 0.1345, 0.8552], ["O", "8f", 0.1968, 0.3767, 0.3548]], "relaxed_in": "r²SCAN", "starting_structure": "a calculated one from the Materials Project"}, "values": {"sites": {"Zn1": {"Vzz_1e21_V_per_m2": 1.5, "asymmetry": 0.21, "Vzz_axis": "at 71° to its shortest bond (to O)", "isotope": "67Zn", "quadrupole_coupling_size_MHz": 4.44, "highest_NQR_line_MHz": 1.32}, "Zn2": {"Vzz_1e21_V_per_m2": 5.85, "asymmetry": 0.22, "Vzz_axis": "at 89° to its shortest bond (to O)", "isotope": "67Zn", "quadrupole_coupling_size_MHz": 17.3, "highest_NQR_line_MHz": 5.13}, "Ta": {"Vzz_1e21_V_per_m2": -11.2, "asymmetry": 0.53, "isotope": "181Ta", "quadrupole_coupling_size_MHz": 862, "highest_NQR_line_MHz": 179}, "O1": {"Vzz_1e21_V_per_m2": 3.54, "asymmetry": 0.59, "isotope": "17O", "quadrupole_coupling_size_MHz": 2.19, "highest_NQR_line_MHz": 0.621}, "O2": {"Vzz_1e21_V_per_m2": -3.01, "asymmetry": 0.53, "isotope": "17O", "quadrupole_coupling_size_MHz": 1.86, "highest_NQR_line_MHz": 0.532}, "O3": {"Vzz_1e21_V_per_m2": 4.07, "asymmetry": 0.64, "isotope": "17O", "quadrupole_coupling_size_MHz": 2.52, "highest_NQR_line_MHz": 0.707}, "O4": {"Vzz_1e21_V_per_m2": -4.49, "asymmetry": 0.72, "isotope": "17O", "quadrupole_coupling_size_MHz": 2.78, "highest_NQR_line_MHz": 0.769}}}, "ground_state": {"method": "r²SCAN", "program": "dft", "energy_above_hull_meV_per_atom": 0, "magnetic_order": "none"}, "run_times": {"this_property": ["r²SCAN single point with electric field gradients (26 atoms, 144 k-points): 12 s on 16 vCPUs (Intel Xeon)."]}}